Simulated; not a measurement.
{"material": "amorphous SiO₂/largely crystalline HfO₂ with an oxide layer of 75% Zr and 25% Al", "family": "dipole layers between amorphous silica and largely crystalline hafnia", "design": {"dopant": "Zr", "codopant": "Al", "share": 25}, "added_cations_1e14_per_cm2": {"Al": 1.81, "Zr": 5.44}, "method": "Learned potentials made this structure. NEP89 quenched the two films, and PET-MAD relaxed them, and then, with every mass set to 25 u, melted the middle of the stack at 5000 K, held it at 3200 K for 4.5 ps, cooled it to 1400 K in 9 ps and then to 100 K, and relaxed it. r²SCAN at 500 eV (PAW, Γ point, dipole correction) then relaxed it for up to 12 steps, towards 0.12 eV/Å. Atoms tagged 0 stayed where the potentials put them, and those tagged 2 moved as one body. The undoped stacks' and crystalline oxides' values were calculated beforehand in the DFT code, with the same PAW files. A threshold shift is the vacuum step of a blank, which is the same stack with a layer of HfO₂, less this stack's.", "check_against_measurements": "This method missed its check: for six elements, differences between mean shifts were 0.32 V off, where 0.25 was allowed and predicting no change gives 0.44. That supports a large change's direction, and not its size. The other quantities are unchecked. Measured with Al alone, in other stacks: +40 mV for each 10¹⁴/cm² (Suarez-Segovia et al., IEEE Electron Device Letters), and +0.12 V for 0.56 nm of its oxide (Zheng et al., IEEE Transactions on Electron Devices, 2022). No measured shift was compared for Zr.", "limits": "There is no silicon channel, gate metal or fixed charge, and the layer was put at the interface by hand. The potentials have no explicit long-range electrostatics. PET-MAD's energies favour large dipoles more than r²SCAN's do, so it probably exaggerates differences between layers. The slab's free faces can set its gap. The melt's height is fixed by an assumed volume for each oxide, which the added thickness mostly repeats.", "note": "This is one small glass. Its step scatters from glass to glass by 0.6 to 1.2 V, depending on the layer, so only the mean of many is a prediction. A state's shares are as the DFT code divides it among the atoms, and another division would give other shares.", "zero_of_the_shifts": "The blank only adds HfO₂ to HfO₂, which should shift nothing, yet its vacuum step lies 0.26 ± 0.05 V from that of the stack with no layer, for an unknown cause. So the zero of these shifts is unsure by about that much, and those from the blank were mostly more negative than the measured ones. This layer's mean shift is negative from the blank and positive from the stack with no layer, so the calculation doesn't show which way it moves a threshold.", "threshold_shift_of_all_cells_V": {"mean": -0.049, "standard_error": 0.066, "cells": 128, "mean_from_the_stack_with_no_layer": 0.216}, "r2SCAN": {"vacuum_step_hafnia_less_silica_eV": -1.805, "slab_gap_eV": 3.973, "highest_filled_state_shares": {"O": 0.96, "Si": 0.0, "Hf": 0.04, "Zr": 0.0, "Al": 0.0}, "lowest_empty_state_shares": {"O": 0.37, "Si": 0.0, "Hf": 0.52, "Zr": 0.11, "Al": 0.0}, "threshold_shift_V": 0.115, "largest_force_left_eV_per_angstrom": 0.115, "dopants": {"Al": {"effective_coordination_number": 4.41, "oxygen_bond_angstrom": 1.8, "share_of_its_oxygens_on_Si": 0.22, "share_of_its_oxygens_on_Hf": 0.89}, "Zr": {"effective_coordination_number": 5.11, "oxygen_bond_angstrom": 2.067, "share_of_its_oxygens_on_Si": 0.31, "share_of_its_oxygens_on_Hf": 0.65}}, "Si_O_Si_bridges": 43, "oxygens_on_one_Si": 10, "O_O_bonds": 0}, "structure_from_the_learned_potentials": {"cell_angstrom": [10.5, 10.5, 29.0], "elements": "O O O O O O O O O Si O O Si Si O Si Si Si O O O O O O O Si O O O O O Si O O O O O O O O O O Si Si Si O Si O O O Si O O O Si Si O O Si Si Si O Si O Si Si O O Si O Si Si O Hf O O O O O O O Hf Hf O O O Hf Hf O Hf O O O Hf Hf O Hf O O O Hf O O O O O O Hf O O O O Hf O O Hf O Hf Hf O O O O Hf O Hf O O O O O Hf O Hf Hf O Hf Hf O Hf O Hf O O Zr O O Zr O O O O O Al O Zr O O O O O Al Zr Zr O Zr O", "tags": "10010001001010111010110111011000110111100011001000000010111011111011000022212112122111212112221111111212121121222111112212211211122222122122212211111111111111111111111", "positions_angstrom": [[2.282, 2.334, 10.437], [7.977, 2.748, 6.958], [0.426, 9.484, 7.54], [2.684, 9.16, 12.538], [2.584, 2.646, 5.83], [4.185, 0.449, 6.292], [9.515, 9.741, 5.354], [3.103, 6.815, 11.564], [2.039, 4.202, 7.857], [7.746, 1.691, 8.153], [0.006, 9.65, 12.233], [6.371, 1.012, 7.697], [2.597, 1.02, 9.535], [0.568, 9.525, 5.914], [1.642, 2.396, 15.005], [5.393, 5.327, 9.794], [1.547, 6.351, 11.421], [9.56, 9.828, 8.328], [4.312, 8.818, 10.519], [1.297, 8.131, 5.416], [8.491, 5.956, 10.33], [4.159, 0.706, 9.573], [8.597, 4.931, 5.716], [8.314, 8.064, 11.718], [6.528, 10.299, 10.353], [2.107, 2.491, 12.041], [0.085, 3.268, 6.328], [7.03, 6.058, 12.762], [6.074, 6.719, 10.409], [8.351, 9.051, 7.572], [9.152, 0.88, 8.158], [5.559, 10.349, 6.949], [1.204, 5.835, 12.92], [0.428, 7.469, 11.061], [2.138, 6.81, 7.592], [1.765, 10.336, 10.312], [9.576, 9.354, 9.839], [7.561, 2.128, 9.705], [1.639, 5.507, 10.023], [9.245, 4.48, 8.3], [2.243, 1.184, 7.983], [7.773, 6.522, 7.667], [9.772, 8.577, 11.225], [6.113, 3.881, 16.362], [9.147, 3.828, 6.792], [1.614, 5.299, 5.534], [5.08, 3.206, 12.209], [8.038, 7.598, 5.331], [1.598, 0.23, 5.581], [6.657, 4.666, 8.927], [1.607, 3.85, 6.338], [4.051, 5.562, 8.85], [10.165, 6.702, 6.696], [6.602, 9.758, 5.81], [6.915, 1.282, 10.938], [1.216, 6.734, 6.257], [0.874, 3.362, 12.508], [7.053, 7.876, 15.103], [5.105, 9.902, 9.679], [2.69, 1.112, 6.413], [7.443, 6.712, 11.349], [8.992, 5.14, 17.92], [3.836, 8.198, 11.899], [5.045, 2.664, 16.527], [1.537, 10.09, 11.902], [8.066, 5.465, 8.848], [5.076, 4.439, 11.13], [7.848, 1.306, 12.245], [8.619, 6.443, 6.295], [5.19, 9.317, 8.181], [2.451, 5.576, 8.605], [8.099, 9.102, 5.961], [5.433, 4.188, 21.852], [3.964, 7.689, 23.239], [2.668, 2.442, 23.614], [3.868, 7.324, 15.267], [5.11, 9.438, 23.665], [1.764, 5.896, 19.974], [9.41, 10.192, 19.55], [7.963, 4.19, 21.662], [7.566, 3.358, 15.925], [6.55, 5.938, 22.143], [1.299, 2.442, 22.139], [1.046, 2.354, 20.068], [9.032, 2.069, 18.524], [6.373, 4.422, 17.899], [1.301, 9.44, 22.137], [10.295, 6.602, 17.14], [10.362, 2.438, 23.666], [3.491, 0.598, 19.672], [7.418, 7.421, 18.458], [2.669, 9.443, 23.612], [2.667, 5.944, 23.613], [3.964, 0.688, 23.242], [2.081, 3.995, 19.424], [1.798, 6.535, 17.381], [5.29, 3.925, 19.598], [3.797, 2.634, 20.005], [6.66, 0.73, 15.377], [6.44, 5.592, 20.053], [3.592, 5.966, 16.694], [2.714, 7.69, 21.655], [1.584, 9.773, 19.883], [5.108, 5.938, 23.665], [4.098, 9.153, 19.716], [7.918, 5.941, 23.618], [2.401, 9.003, 17.525], [7.587, 0.824, 19.293], [0.183, 4.191, 21.853], [3.662, 0.768, 15.846], [0.184, 7.691, 21.852], [10.362, 9.44, 23.665], [9.214, 7.69, 23.245], [5.029, 8.073, 12.943], [2.421, 1.268, 18.13], [5.64, 8.775, 18.437], [10.319, 7.5, 18.988], [0.352, 0.812, 14.737], [3.962, 4.188, 23.243], [7.964, 0.69, 21.66], [7.558, 10.013, 17.693], [7.92, 2.442, 23.62], [7.965, 7.689, 21.66], [0.379, 0.926, 18.759], [4.314, 7.113, 18.29], [6.551, 2.44, 22.145], [6.864, 9.454, 20.063], [0.021, 1.116, 16.742], [5.177, 9.361, 16.597], [2.713, 0.69, 21.656], [5.436, 0.69, 21.852], [9.216, 0.689, 23.243], [0.185, 0.69, 21.849], [1.299, 5.942, 22.139], [2.864, 2.588, 16.528], [5.11, 2.439, 23.669], [6.552, 9.44, 22.142], [8.733, 8.34, 19.741], [5.438, 7.689, 21.851], [9.214, 4.189, 23.246], [7.919, 9.442, 23.617], [2.426, 7.877, 19.189], [2.711, 4.19, 21.658], [10.361, 5.94, 23.667], [5.823, 6.772, 14.198], [1.404, 9.705, 14.928], [6.101, 3.227, 13.48], [8.036, 9.42, 15.819], [1.067, 3.489, 17.682], [10.347, 5.034, 15.718], [3.673, 4.324, 18.167], [6.572, 2.481, 20.008], [5.358, 0.609, 18.463], [7.451, 5.654, 18.596], [9.554, 8.185, 16.313], [7.683, 1.962, 14.14], [1.671, 1.01, 12.702], [5.485, 1.896, 11.374], [2.754, 4.506, 15.539], [8.967, 0.134, 14.511], [3.506, 3.033, 12.692], [5.319, 0.717, 16.557], [3.117, 9.248, 15.772], [9.63, 3.27, 16.769], [5.479, 5.218, 15.68], [1.097, 4.356, 14.253], [9.606, 2.672, 14.716]]}, "structure_after_r2SCAN": {"cell_angstrom": [10.5, 10.5, 29.0], "elements": "O O O O O O O O O Si O O Si Si O Si Si Si O O O O O O O Si O O O O O Si O O O O O O O O O O Si Si Si O Si O O O Si O O O Si Si O O Si Si Si O Si O Si Si O O Si O Si Si O Hf O O O O O O O Hf Hf O O O Hf Hf O Hf O O O Hf Hf O Hf O O O Hf O O O O O O Hf O O O O Hf O O Hf O Hf Hf O O O O Hf O Hf O O O O O Hf O Hf Hf O Hf Hf O Hf O Hf O O Zr O O Zr O O O O O Al O Zr O O O O O Al Zr Zr O Zr O", "tags": "10010001001010111010110111011000110111100011001000000010111011111011000022212112122111212112221111111212121121222111112212211211122222122122212211111111111111111111111", "positions_angstrom": [[2.273, 2.429, 10.385], [7.977, 2.748, 6.958], [0.426, 9.484, 7.54], [2.71, 9.402, 12.539], [2.584, 2.646, 5.83], [4.185, 0.449, 6.292], [9.515, 9.741, 5.354], [3.012, 6.937, 11.733], [2.039, 4.202, 7.857], [7.746, 1.691, 8.153], [-0.006, 9.667, 12.247], [6.371, 1.012, 7.697], [2.569, 1.08, 9.536], [0.568, 9.525, 5.914], [1.542, 2.677, 14.884], [5.402, 5.378, 9.762], [1.485, 6.474, 11.375], [9.56, 9.828, 8.328], [4.153, 8.795, 10.397], [1.297, 8.131, 5.416], [8.49, 5.944, 10.338], [4.124, 0.731, 9.583], [8.597, 4.931, 5.716], [8.34, 8.088, 11.684], [6.412, 10.33, 10.428], [2.027, 2.654, 11.969], [0.085, 3.268, 6.328], [6.999, 6.168, 12.746], [6.098, 6.778, 10.348], [8.351, 9.051, 7.572], [9.152, 0.88, 8.158], [5.559, 10.349, 6.949], [0.932, 6.055, 12.834], [0.455, 7.606, 10.849], [2.138, 6.81, 7.592], [1.692, 10.441, 10.32], [9.507, 9.477, 9.862], [7.519, 2.133, 9.694], [1.685, 5.558, 10.044], [9.245, 4.48, 8.3], [2.243, 1.184, 7.983], [7.773, 6.522, 7.667], [9.775, 8.644, 11.192], [5.994, 4.224, 16.239], [9.147, 3.828, 6.792], [1.614, 5.299, 5.534], [4.993, 3.321, 12.166], [8.038, 7.598, 5.331], [1.598, 0.23, 5.581], [6.657, 4.666, 8.927], [1.607, 3.85, 6.338], [4.051, 5.562, 8.85], [10.165, 6.702, 6.696], [6.602, 9.758, 5.81], [6.815, 1.345, 10.926], [1.216, 6.734, 6.257], [0.817, 3.579, 12.372], [6.942, 8.143, 15.036], [5.036, 9.906, 9.67], [2.69, 1.112, 6.413], [7.448, 6.759, 11.315], [8.867, 5.524, 17.83], [3.766, 8.345, 11.871], [4.927, 3.016, 16.428], [1.474, 10.238, 11.915], [8.066, 5.465, 8.848], [5.032, 4.559, 11.118], [7.742, 1.449, 12.233], [8.619, 6.443, 6.295], [5.19, 9.317, 8.181], [2.451, 5.576, 8.605], [8.099, 9.102, 5.961], [5.264, 4.648, 21.682], [3.794, 8.149, 23.07], [2.498, 2.902, 23.445], [3.788, 7.679, 15.117], [4.94, 9.898, 23.495], [1.605, 6.331, 19.799], [9.272, 10.64, 19.492], [7.793, 4.65, 21.492], [7.454, 3.718, 15.815], [6.38, 6.398, 21.973], [1.13, 2.902, 21.97], [0.887, 2.806, 19.912], [8.873, 2.468, 18.381], [6.244, 4.819, 17.756], [1.131, 9.9, 21.968], [10.154, 6.974, 16.991], [10.192, 2.898, 23.496], [3.392, 1.033, 19.541], [7.24, 7.782, 18.286], [2.499, 9.903, 23.442], [2.497, 6.405, 23.444], [3.794, 1.148, 23.072], [1.933, 4.428, 19.256], [1.649, 6.91, 17.212], [5.134, 4.36, 19.445], [3.65, 3.072, 19.872], [6.605, 1.08, 15.372], [6.268, 6.035, 19.893], [3.427, 6.332, 16.524], [2.544, 8.15, 21.485], [1.437, 10.226, 19.707], [4.939, 6.398, 23.495], [3.938, 9.573, 19.542], [7.748, 6.401, 23.449], [2.293, 9.382, 17.33], [7.44, 1.244, 19.171], [0.014, 4.651, 21.683], [3.554, 1.125, 15.707], [0.015, 8.151, 21.682], [10.192, 9.9, 23.495], [9.045, 8.15, 23.075], [5.064, 8.321, 12.791], [2.321, 1.673, 18.008], [5.492, 9.126, 18.306], [10.17, 7.956, 18.805], [0.244, 1.101, 14.688], [3.793, 4.648, 23.073], [7.794, 1.15, 21.491], [7.533, 10.256, 17.666], [7.75, 2.902, 23.45], [7.795, 8.149, 21.491], [0.26, 1.322, 18.659], [4.154, 7.484, 18.136], [6.381, 2.9, 21.975], [6.679, 9.874, 19.925], [-0.086, 1.441, 16.661], [5.094, 9.732, 16.47], [2.544, 1.151, 21.486], [5.266, 1.15, 21.683], [9.046, 1.149, 23.074], [0.015, 1.15, 21.679], [1.129, 6.402, 21.969], [2.746, 2.958, 16.393], [4.94, 2.899, 23.5], [6.382, 9.9, 21.972], [8.559, 8.8, 19.502], [5.268, 8.149, 21.682], [9.044, 4.65, 23.077], [7.749, 9.903, 23.448], [2.272, 8.302, 18.999], [2.541, 4.65, 21.488], [10.191, 6.4, 23.498], [5.766, 7.027, 14.086], [1.29, 9.997, 14.806], [5.995, 3.399, 13.439], [7.875, 9.734, 15.732], [0.924, 3.862, 17.532], [10.175, 5.389, 15.616], [3.528, 4.719, 18.002], [6.413, 2.918, 19.846], [5.283, 1.01, 18.316], [7.318, 6.035, 18.472], [9.433, 8.54, 16.139], [7.616, 2.25, 14.066], [1.518, 1.199, 12.642], [5.4, 2.01, 11.336], [2.567, 4.853, 15.398], [8.867, 0.448, 14.451], [3.43, 3.146, 12.644], [5.189, 1.093, 16.44], [3.039, 9.604, 15.58], [9.483, 3.663, 16.687], [5.314, 5.514, 15.532], [0.869, 4.576, 14.148], [9.536, 3.036, 14.614]]}, "run_times": ["melt and quench of 2 cells with the learned potential PET-MAD, 64 runs (167 atoms): 2,811 to 7,148 s each on 4 vCPUs (AMD EPYC, Intel Xeon).", "r²SCAN relaxation, 128 runs (167 atoms): 130 to 963 s each on 16 vCPUs (AMD EPYC, Intel Xeon).", "HSE06 single point, 4 runs (167 atoms): 444 to 1,041 s each on 16 vCPUs (AMD EPYC, Intel Xeon)."]}